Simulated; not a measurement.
{"formula": "C16H18N4S2", "space_group": "P2_1/c", "property": "relaxed structure and formation energy", "method": {"name": "r²SCAN+rVV10", "program": "dft", "known_error": "On molecular and organic crystals with hydrogen in our tests, none with a Hubbard U, it put 14 formation energies 0.1 eV per atom below their measured enthalpies, and made volumes 5% too small, on average. Its competing phases and elements may have used any of our builds. Put on one zero, their energies agreed within 0.13 meV per atom in nine of ten, but about one magnetic run in fifty ended in another state."}, "notes": ["The hull is built from a list of measured and predicted phases of these elements, in the same method. Most of those were relaxed by a learned potential and then loosely by DFT, which in a few left the potential's cell as it was.", "The formation energy leaves out zero-point energy, which matters with so much hydrogen, and in our tests those of compounds rich in N–H bonds lay 0.06 to 0.19 eV per atom below their measured enthalpies.", "The cohesive energy is relative to free atoms, and not to free molecules.", "An organic compound can lie far above the hull and still keep, since its bonds change only over high barriers.", "The groups are judged by their atoms' distances, and leave out bonds to metals.", "A label such as C1 counts that element's sites, in the structure's order.", "The formation energy is relative to graphite, H₂ molecules, N₂ molecules and orthorhombic S₈.", "Our list of phases has no other structure of this formula, so none was compared.", "In a crystal of molecules, the gap in r²SCAN+rVV10 was typically 35 to 45% narrower than by G₀W₀ in our tests."], "values": {"formation_energy_eV_per_atom": -0.039, "energy_above_hull_meV_per_atom": 184, "cohesive_energy_eV_per_atom": 4.81, "band_gap_eV": 2.14, "gap_is_direct": false, "least_direct_gap_eV": 2.16, "density_g_per_cm3": 1.4, "volume_Å3_per_atom": 9.83, "magnetic_order": "none", "covalent_groups_of_non_metals_per_formula_unit": {"C16H18N4S2": 1}, "dimensions_of_bonding": 0, "is_polar": false, "nearest_neighbours_Å": {"H–N": 1.03, "C–H": 1.08, "C–N": 1.32, "C–S": 1.67}, "neighbours": {"C1, C2 and C3": "1 H at 1.08 Å and 2 C at 1.38 to 1.40 Å (C–C–C 118 to 119°)", "C4": "1 H at 1.09 Å, 1 N at 1.34 Å and 1 C at 1.39 Å (N–C–C 123°)", "C5": "1 N at 1.34 Å and 2 C at 1.40 and 1.50 Å", "C6": "2 H at 1.09 Å (109° apart), 1 N at 1.44 Å and 1 C at 1.54 Å (N–C–C 112°)", "C7": "2 H at 1.09 Å (109° apart) and 2 C at 1.50 and 1.54 Å (C–C–C 110°)", "C8": "1 N at 1.32 Å, 1 C at 1.52 Å and 1 S at 1.67 Å", "H1, H2, H3, H4, H5, H6, H7 and H9": "1 C at 1.08 to 1.09 Å", "H8": "1 N at 1.03 Å, facing 1 N at 2.07 Å (N–H···N 147°)", "N1": "2 C at 1.34 Å (118° apart)", "N2": "1 H at 1.03 Å and 2 C at 1.32 and 1.44 Å (C–N–C 124°)", "S": "1 C at 1.67 Å"}, "lowest_mixture_of_other_formulas": [{"formula": "(NH4)2S", "space_group": "Fm-3m", "share_of_atoms": 0.55, "formation_energy_eV_per_atom": -0.377, "structure_is_from": "OQMD"}, {"formula": "C", "share_of_atoms": 0.388}, {"formula": "CH4", "space_group": "I-43m", "share_of_atoms": 0.062, "formation_energy_eV_per_atom": -0.258, "structure_is_from": "the Materials Project"}], "energy_above_that_mixture_meV_per_atom": 184}, "structure": {"cell": {"a": 10.444, "b": 5.965, "c": 13.055, "beta": 104.67}, "sites": [["C", "4e", 0.0431, 0.1954, 0.092], ["C", "4e", 0.0762, 0.0827, 0.1884], ["C", "4e", 0.1411, 0.1882, 0.5601], ["C", "4e", 0.2061, 0.0945, 0.2487], ["C", "4e", 0.2694, 0.1856, 0.6257], ["C", "4e", 0.3743, 0.6904, 0.1373], ["C", "4e", 0.3758, 0.051, 0.5964], ["C", "4e", 0.4428, 0.5685, 0.5097], ["H", "4e", 0.003, -0.012, 0.2162], ["H", "4e", 0.0575, 0.6897, 0.4571], ["H", "4e", 0.1199, 0.1011, 0.4847], ["H", "4e", 0.2362, 0.0085, 0.3245], ["H", "4e", 0.2756, 0.7373, 0.6083], ["H", "4e", 0.3596, 0.0463, 0.5104], ["H", "4e", 0.4004, 0.691, 0.2237], ["H", "4e", 0.4383, 0.1594, 0.8476], ["H", "4e", 0.4727, 0.1253, 0.631], ["N", "4e", 0.3012, 0.2078, 0.2189], ["N", "4e", 0.4678, 0.6691, 0.6029], ["S", "4e", 0.2985, 0.5851, 0.4185]], "relaxed_in": "r²SCAN+rVV10", "before_relaxation": {"source": "a measured one from the Crystallography Open Database", "space_group": "P2_1/c", "cell": {"a": 10.45, "b": 6.004, "c": 13.688, "beta": 104}, "sites": [["C", "4e", 0.0523, 0.1919, 0.1022], ["C", "4e", 0.0841, 0.0928, 0.1944], ["C", "4e", 0.147, 0.1912, 0.5705], ["C", "4e", 0.2103, 0.1163, 0.2513], ["C", "4e", 0.2721, 0.1746, 0.632], ["C", "4e", 0.3728, 0.7007, 0.1343], ["C", "4e", 0.3766, 0.0402, 0.6011], ["C", "4e", 0.443, 0.5697, 0.5096], ["H", "4e", 0.0219, 0.0117, 0.218], ["H", "4e", 0.0326, 0.6801, 0.4386], ["H", "4e", 0.127, 0.1231, 0.5076], ["H", "4e", 0.232, 0.0485, 0.3142], ["H", "4e", 0.2846, 0.7405, 0.6085], ["H", "4e", 0.363, 0.0462, 0.5285], ["H", "4e", 0.3924, 0.7067, 0.2073], ["H", "4e", 0.4576, 0.141, 0.8615], ["H", "4e", 0.4625, 0.1033, 0.6311], ["N", "4e", 0.3045, 0.2306, 0.2221], ["N", "4e", 0.4664, 0.6611, 0.5992], ["S", "4e", 0.3032, 0.5976, 0.422]]}}, "measured": ["Measured at an unlisted temperature: a = 10.450 Å, b = 6.004 Å, c = 13.688 Å and β = 104.00° (Cui et al., Acta Crystallographica E, 2005; COD 2206111). The relaxed volume is 5.6% smaller. In the measured cell, the relaxed fractional coordinates put every atom but H within 0.16 Å of its measured place, and every H within 0.34 Å. A measured place of H is often rough, above all where it was found with X-rays, which hardly see H and put it too near the atom that it is bonded to."], "notes_on_the_results": {"notes": ["DFT reaches this structure both by itself and after a learned potential has taken the relaxation's first steps. No distortion of lower symmetry was looked for, except any that an order of spins or orbitals brings, so the crystal may be unstable against one.", "Its volume ends 6% smaller than in the measured structure from which it began. The calculation leaves out thermal and zero-point expansion.", "The strongest bonds, judged by their lengths, form separate C₁₆H₁₈N₄S₂ groups, and the shortest contact between those is H–N at 2.07 Å. Between atoms other than H it is N–N at 2.99 Å.", "No moments survive from a start with parallel spins.", "The band gap is indirect, from the zone-boundary point k = (0, 0.5, 0) to the zone-boundary point k = (0.5, 0, 0). The least direct gap lies at the zone-boundary point k = (0.5, 0, 0). Here k is in the reciprocal axes of the conventional cell."]}, "run_times": {"relaxation_and_ground_state": ["The learned potential PET-MAD, first guess at the structure, which DFT may not use (80 atoms): 47 s on 4 vCPUs (AMD EPYC).", "r²SCAN+rVV10 single point, 2 runs (80 atoms, 12 k-points, spin-polarised): 10 to 37 s each on 16 vCPUs.", "r²SCAN+rVV10 relaxation, 5 runs (80 atoms): from 10 s (12 k-points, 2 steps) to 54 s (12 k-points, 16 steps) on 16 vCPUs, summing to 2.4 min.", "r²SCAN+rVV10 single point with band energies, 3 runs (80 atoms, 12 k-points): from 10 s (bands at 10 k-points) to 39 s (bands at 48 k-points) on 16 vCPUs, summing to 69 s.", "Together these used 72 vCPU-minutes."]}}